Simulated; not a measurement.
{"material": "R-3c AlF₃(10-14) on Ia-3 AgSbF₆(110)", "family": "junctions of semiconductors and insulators", "design": {"substrate": "AgSbF6", "film": "AlF3", "fit": 1}, "method": "One abrupt interface between two stoichiometric slabs in vacuum, at 0 K, with the film strained to the substrate. Indices are on the axes of each space group's standard setting. Each crystal was relaxed beforehand in r²SCAN+rVV10 in VASP. The learned potential PET-MAD ranked its faces and endings, and with D3 chose the arrangement, and but for magnetic metals and some other magnets set the film's thinning and inner displacements and each slab's far face, which DFT holds as they are. r²SCAN+rVV10 in our DFT code (PAW, 480 eV, dipole correction) relaxed up to 6 Å on each side of the interface, and the same atoms of each slab alone, for up to three pairs of endings. The values are those of the pair with the highest work of separation less the cost of its two cuts, which is the potential's less what the bare slabs gain in DFT. Band edges are those of the unstrained bulk crystals in HSE06, plus any spin–orbit shift from r²SCAN in VASP, lined up by the atoms' potentials in each slab's middle, and followed to the interface along any field there.", "check_against_measurements": {"summary": "The valence offsets were compared with published measurements on 103 pairs, whatever face was measured, and the conduction offsets on 40, many of them derived from measured gaps. They were 0.91 and 0.93 eV off (root mean square). Half of the valence offsets were within 0.38 eV, but 19 missed by over 1 eV, and the worst by 3.9 eV. Sorted afterwards, those with a face that is said to be made neutral by a partly filled plane, or with a warning of a field, did no better than predicting no change, and those with a gap of over 6 eV were about 1.2 eV off. The work and the dipole are unchecked. About a fifth of the library was added after this comparison: most of its magnets, ordered alloys and semimetals, every crystal of over 24 atoms, and those with Pr, Nd or a noble gas.", "properties": {"valence offset": {"bar": "missed, with a mean error in a change of 0.92 eV, against a bar of 0.35 and 1.76 for predicting no change", "least_change_taken_as_resolved": "0.95 eV"}, "conduction offset": {"bar": "missed, with a mean error in a change of 0.70 eV, against a bar of 0.35 and 1.42 for predicting no change", "least_change_taken_as_resolved": "0.95 eV"}}}, "known_limit": "Our DFT code often warns that a k-mesh, which is shifted off Γ, lacks the crystal's symmetry. For 107 bulk crystals with that warning, the HSE06 gaps were within 0.1 eV of VASP's. Its effect on the slabs is untested.", "warnings": ["Only those faces of AgSbF₆ that have small cells were tried, so it may have one of lower energy.", "Nothing tests how far the two crystals would react in time, or whether this interface could be grown. Other faces, endings or oxygen contents can give very different values."], "caution": "Some of these results are doubtful; see the notes after them.", "substrate": {"formula": "AgSbF6", "space_group": "Ia-3", "lattice_lengths_A": [9.587, 9.587, 9.587], "face": "(110)", "cells_in_the_ending": 1, "outer_planes_before_relaxing": "F, F₂ at 0.5 Å, F₂ at 1.3 Å, Ag₂Sb₂F at 1.7 Å (the cut goes through a plane of F₃, and leaves it partly filled, with F)", "on_the_relaxed_bare_face": "each element's outermost atom lies at a depth of 0.0 Å for F, 1.8 Å for Sb and 2.0 Å for Ag", "hse06_gap_eV": 3.34, "r2scan_rvv10_gap_without_spin_orbit_coupling_eV": 2.0, "spin_orbit_coupling_included": true, "bare_ionisation_energy_eV": 9.08, "bare_electron_affinity_eV": 5.74}, "film": {"formula": "AlF3", "space_group": "R-3c", "lattice_lengths_A": [4.795, 4.795, 12.48], "face": "(10-14)", "cells_in_the_ending": 1, "outer_planes_before_relaxing": "F, F at 0.5 Å, Al₂F₂ at 1.5 Å, F₂ at 2.5 Å (the cut goes through a plane of F₂, and leaves it partly filled, with F)", "on_the_relaxed_bare_face": "each element's outermost atom lies at a depth of 0.0 Å for F and 1.5 Å for Al", "note": "The lattice lengths are the unstrained crystal's, and the bare levels the strained film's.", "hse06_gap_eV": 10.75, "r2scan_rvv10_gap_without_spin_orbit_coupling_eV": 9.22, "spin_orbit_coupling_included": false, "bare_ionisation_energy_eV": 14.04, "bare_electron_affinity_eV": 3.3}, "fit": "2 cells of AlF₃(10-14) on 1 of AgSbF₆(110), with [12-3-1] along [1-1-1], in 65.0 Å² and 224 atoms; the film is strained by +0.0% and −2.1% in the plane and −0.1% along its normal", "values": {"valence_offset_eV": -3.65, "conduction_offset_eV": 3.76, "work_of_separation_J_per_m2": 0.67, "shortest_distance_across_A": 1.9, "interface_dipole_eV": 1.32, "alignment": "straddling (type I), with the lower conduction edge in AgSbF₆ and the higher valence edge in AgSbF₆"}, "standard_errors": {}, "definitions": {"valence_offset_eV": "The film's valence edge less the substrate's.", "conduction_offset_eV": "The film's conduction edge less the substrate's.", "work_of_separation_J_per_m2": "The energy to part the interface into two relaxed slabs, with the film still strained.", "shortest_distance_across_A": "The shortest distance between an atom of the substrate and one of the film.", "interface_dipole_eV": "How far joining raises the film's levels against the substrate's, from where a common vacuum level puts them."}, "search": ["the learned potential PET-MAD, with D3's dispersion, relaxed 64 placings of 3 pairs of endings, and has a work of separation of 0.64 J/m² for this one", "AgSbF₆ ends, before relaxing and in one cell of its face, in F, F₂ at 0.5 Å, F₂ at 1.3 Å, Ag₂Sb₂F at 1.7 Å (the cut goes through a plane of F₃, and leaves it partly filled, with F)", "AlF₃ ends, before relaxing and in one cell of its face, in F, F at 0.5 Å, Al₂F₂ at 1.5 Å, F₂ at 2.5 Å (the cut goes through a plane of F₂, and leaves it partly filled, with F)"], "other_endings": ["in the same DFT with AlF₃ ending in F₂, Al₂F₂ at 1.0 Å, F₂ at 2.0 Å, F₂ at 2.5 Å, which ranks 0.02 J/m² behind: valence offset −4.01 eV, conduction offset +3.40 eV, dipole +0.96 eV and work of separation 0.65 J/m², with a bare ionisation energy of 14.05 eV for AlF₃ and Al–F nearest across (its joined cell's furthest atom, of F, moved 1.39 Å; less sure, for a rearranged joined cell)", "in the same DFT with AlF₃ ending in F₂, Al₂F₂ at 1.5 Å, F₂ at 2.5 Å, F₂ at 3.0 Å, which ranks 0.10 J/m² behind: valence offset −4.24 eV, conduction offset +3.17 eV, dipole +0.77 eV and work of separation 0.57 J/m², with a bare ionisation energy of 14.10 eV for AlF₃ and Al–F nearest across (its joined cell's furthest atom, of F, moved 2.36 Å; less sure, for a rearranged joined cell and a rearranged bare slab)"], "bonding": "shortest distance across 1.90 Å (Al–F, the film's atom first); contacts within 1.17 times their covalent radii and 0.7 Å of both atoms' shortest: Al–F 3.1 per nm² at 1.90–1.92 Å, F–Ag 3.1 per nm² at 2.31–2.32 Å", "structure": {"cell_A": [[8.303, 0.0, 0.0], [-2.768, 7.828, 0.0], [0.0, 0.0, 56.0]], "symbols": "F F F F F F Ag Ag Sb Sb F F F F F F F F F F F F Ag Ag Sb Sb F F F F F F F F F F F F Ag Ag Sb Sb F F F F F F F F F F F F Ag Ag Sb Sb F F F F F F F F F F F F Ag Ag Sb Sb F F F F F F F F F F F F Ag Ag Sb Sb F F F F F F F F Al Al F F F F F F Al Al F F F F F F Al Al F F F F F F Al Al F F F F F F Al Al F F F F F F Al Al F F F F F F Al Al F F F F F F Al Al F F F F F F Al Al F F F F F F Al Al F F F F F F Al Al F F F F F F Al Al F F F F F F Al Al F F F F F F Al Al F F F F F F Al Al F F F F F F Al Al F F F F", "substrate_atoms": 96, "positions_from_the_learned_potential_A": [[0.07, 5.85, 7.2], [5.53, 2.81, 7.58], [4.97, 0.15, 7.98], [6.12, 5.53, 8.68], [-0.12, 3.69, 8.81], [7.21, 1.08, 8.89], [1.14, 1.67, 9.56], [3.84, 6.22, 9.24], [5.38, 1.67, 9.05], [-0.3, 5.57, 9.01], [3.55, 2.15, 9.28], [-0.41, 7.45, 9.32], [1.57, 5.63, 9.46], [5.88, 3.04, 10.26], [5.26, 0.48, 10.56], [5.4, 7.19, 10.83], [-0.65, 5.33, 10.88], [1.64, 3.37, 11.17], [3.86, 4.9, 11.39], [-0.57, 1.71, 11.99], [1.79, 0.5, 12.23], [3.9, 2.43, 12.34], [6.61, 3.87, 12.47], [4.17, 0.06, 12.69], [2.75, 3.93, 12.6], [5.53, 7.83, 12.61], [1.64, 5.46, 12.84], [3.73, 7.33, 12.96], [6.08, 6.11, 13.21], [1.64, 2.94, 13.79], [3.89, 4.46, 14.04], [6.08, 2.29, 14.2], [0.14, 0.62, 14.4], [0.14, 7.11, 14.56], [-0.54, 4.49, 14.81], [3.73, 1.89, 15.39], [5.67, 0.09, 15.64], [1.8, 5.32, 15.75], [4.15, 5.87, 15.99], [1.38, 1.96, 15.99], [0.0, 5.87, 15.99], [5.54, 1.96, 15.99], [-1.8, 6.43, 16.24], [5.4, 3.82, 16.35], [7.34, 2.02, 16.6], [0.54, 7.25, 17.18], [-0.14, 4.63, 17.43], [2.63, 3.29, 17.59], [5.0, 1.62, 17.79], [4.41, 7.28, 17.95], [1.12, 0.97, 18.2], [2.23, 5.64, 18.78], [4.57, 4.41, 19.03], [-1.64, 6.31, 19.14], [4.15, -0.0, 19.38], [-1.38, 3.91, 19.38], [0.0, -0.0, 19.38], [2.77, 3.91, 19.38], [7.18, 1.51, 19.63], [0.96, 3.42, 19.74], [3.31, 2.19, 19.99], [4.41, 6.86, 20.57], [1.12, 0.54, 20.82], [0.54, 6.21, 20.98], [2.91, 4.54, 21.18], [5.67, 3.2, 21.34], [5.0, 0.57, 21.59], [-1.82, 5.86, 22.19], [0.09, 4.01, 22.41], [7.34, 1.41, 22.6], [1.41, 2.02, 22.65], [4.2, 5.57, 22.95], [5.53, 1.95, 22.77], [-0.01, 5.88, 22.77], [3.73, 2.54, 23.0], [-0.13, 7.74, 23.17], [1.81, 5.91, 23.35], [6.02, 3.37, 23.95], [5.3, 0.77, 24.24], [5.17, 7.14, 24.56], [-0.6, 5.52, 24.54], [1.81, 3.35, 24.66], [3.97, 4.74, 25.59], [7.37, 1.64, 25.82], [1.52, 0.73, 25.89], [3.52, 2.43, 26.61], [6.75, 3.99, 26.19], [3.9, 0.11, 26.04], [2.42, 3.94, 26.36], [5.36, 7.81, 26.33], [1.55, 5.6, 26.11], [3.63, 7.24, 26.81], [-1.99, 6.25, 26.8], [0.8, 3.32, 27.1], [2.86, 4.53, 28.18], [0.02, 0.64, 28.18], [-1.59, 5.6, 48.8], [7.13, 0.83, 48.45], [-1.42, 5.73, 47.16], [4.09, 7.76, 47.1], [5.74, 7.11, 47.06], [5.11, 0.34, 47.04], [3.61, 6.25, 46.25], [-0.21, 6.69, 46.26], [6.01, 5.11, 45.73], [7.15, 0.87, 45.62], [0.1, 1.75, 44.69], [0.09, 7.6, 44.72], [1.79, 7.09, 44.69], [1.15, 0.3, 44.69], [-0.37, 6.16, 43.74], [4.09, 6.6, 43.75], [7.64, 1.16, 43.16], [5.95, 4.65, 43.22], [-1.15, 5.56, 42.21], [4.39, 7.52, 42.22], [-2.22, 6.99, 42.21], [5.45, 0.22, 42.22], [3.91, 6.09, 41.22], [0.04, 6.48, 41.22], [6.36, 4.96, 40.72], [7.46, 0.65, 40.72], [0.35, 1.57, 39.72], [0.35, 7.44, 39.72], [2.05, 6.91, 39.72], [1.42, 0.14, 39.73], [-0.13, 6.01, 38.73], [4.31, 6.4, 38.73], [7.86, 0.96, 38.22], [6.19, 4.48, 38.23], [-0.92, 5.4, 37.23], [4.62, 7.36, 37.23], [-1.99, 6.83, 37.23], [5.68, 0.06, 37.24], [4.14, 5.93, 36.24], [0.27, 6.32, 36.24], [6.59, 4.8, 35.73], [7.69, 0.49, 35.74], [0.58, 1.41, 34.74], [0.58, 7.28, 34.74], [2.28, 6.75, 34.74], [-1.12, 7.81, 34.75], [5.65, 1.92, 33.76], [4.55, 6.26, 33.78], [-0.21, 0.79, 33.24], [6.42, 4.29, 33.21], [-0.67, 5.22, 32.25], [4.86, 7.18, 32.24], [-1.73, 6.64, 32.27], [3.15, 7.71, 32.26], [4.36, 5.71, 31.37], [6.09, 2.15, 31.24], [-1.42, 4.65, 30.67], [7.94, 0.29, 30.73], [0.91, 1.2, 29.76], [6.38, 3.19, 29.83], [2.51, 6.51, 29.78], [-0.91, 7.49, 29.91], [4.9, 5.89, 28.9], [6.25, 2.9, 28.17], [3.95, 1.69, 48.8], [1.6, 4.74, 48.45], [4.12, 1.82, 47.16], [1.32, 3.85, 47.1], [2.98, 3.2, 47.06], [-0.42, 4.25, 47.04], [0.84, 2.33, 46.25], [5.32, 2.77, 46.26], [3.24, 1.19, 45.73], [1.61, 4.78, 45.62], [2.87, 5.66, 44.69], [5.62, 3.69, 44.72], [-0.97, 3.18, 44.69], [3.92, 4.21, 44.69], [5.16, 2.25, 43.74], [1.32, 2.68, 43.75], [2.1, 5.07, 43.16], [3.18, 0.74, 43.22], [4.39, 1.65, 42.21], [1.62, 3.61, 42.22], [3.32, 3.08, 42.21], [-0.08, 4.14, 42.22], [1.14, 2.18, 41.22], [5.58, 2.57, 41.22], [3.59, 1.04, 40.72], [1.92, 4.56, 40.72], [3.12, 5.48, 39.72], [5.89, 3.53, 39.72], [-0.72, 2.99, 39.72], [4.18, 4.06, 39.73], [5.41, 2.1, 38.73], [1.54, 2.49, 38.73], [2.32, 4.88, 38.22], [3.42, 0.57, 38.23], [4.61, 1.49, 37.23], [1.85, 3.45, 37.23], [3.55, 2.91, 37.23], [0.15, 3.98, 37.24], [1.37, 2.02, 36.24], [5.81, 2.41, 36.24], [3.82, 0.88, 35.73], [2.15, 4.4, 35.74], [3.34, 5.32, 34.74], [6.11, 3.37, 34.74], [-0.49, 2.83, 34.74], [4.41, 3.9, 34.75], [0.12, 5.84, 33.75], [1.79, 2.34, 33.78], [2.56, 4.7, 33.24], [3.65, 0.38, 33.22], [4.86, 1.31, 32.26], [2.1, 3.26, 32.24], [3.81, 2.73, 32.27], [0.39, 3.79, 32.26], [1.61, 1.79, 31.35], [0.55, 6.08, 31.22], [4.11, 0.75, 30.69], [2.41, 4.19, 30.72], [3.68, 5.12, 29.78], [0.83, 7.15, 29.83], [-0.22, 2.62, 29.79], [4.66, 3.6, 29.9], [2.17, 1.91, 28.88], [0.75, 7.08, 28.15]], "relaxed_positions_A": [[0.07, 5.85, 7.2], [5.53, 2.81, 7.58], [4.97, 0.15, 7.98], [6.12, 5.53, 8.68], [-0.12, 3.69, 8.81], [7.21, 1.08, 8.89], [1.14, 1.67, 9.56], [3.84, 6.22, 9.24], [5.38, 1.67, 9.05], [-0.3, 5.57, 9.01], [3.55, 2.15, 9.28], [-0.41, 7.45, 9.32], [1.57, 5.63, 9.46], [5.88, 3.04, 10.26], [5.26, 0.48, 10.56], [5.4, 7.19, 10.83], [-0.65, 5.33, 10.88], [1.64, 3.37, 11.17], [3.86, 4.9, 11.39], [-0.57, 1.71, 11.99], [1.79, 0.5, 12.23], [3.9, 2.43, 12.34], [6.61, 3.87, 12.47], [4.17, 0.06, 12.69], [2.75, 3.93, 12.6], [5.53, 7.83, 12.61], [1.64, 5.46, 12.84], [3.73, 7.33, 12.96], [6.08, 6.11, 13.21], [1.64, 2.94, 13.79], [3.89, 4.46, 14.04], [6.08, 2.29, 14.2], [0.14, 0.62, 14.4], [0.14, 7.11, 14.56], [-0.54, 4.49, 14.81], [3.73, 1.89, 15.39], [5.67, 0.09, 15.64], [1.8, 5.32, 15.75], [4.15, 5.87, 15.99], [1.38, 1.96, 15.99], [0.0, 5.87, 15.99], [5.54, 1.96, 15.99], [-1.8, 6.43, 16.24], [5.4, 3.82, 16.35], [7.34, 2.02, 16.6], [0.54, 7.25, 17.18], [-0.14, 4.63, 17.43], [2.63, 3.29, 17.59], [5.0, 1.62, 17.79], [4.41, 7.28, 17.95], [1.12, 0.97, 18.2], [2.23, 5.64, 18.78], [4.57, 4.41, 19.03], [-1.64, 6.31, 19.14], [4.15, 0.0, 19.38], [-1.38, 3.91, 19.38], [0.0, 0.0, 19.38], [2.77, 3.91, 19.38], [7.18, 1.51, 19.63], [0.96, 3.42, 19.74], [3.31, 2.19, 19.99], [4.41, 6.86, 20.57], [1.12, 0.54, 20.82], [0.54, 6.21, 20.98], [2.91, 4.54, 21.18], [5.67, 3.2, 21.34], [5.0, 0.57, 21.59], [-1.79, 5.85, 22.19], [0.12, 4.0, 22.4], [7.31, 1.4, 22.62], [1.37, 1.94, 22.78], [4.23, 5.51, 22.98], [5.51, 1.96, 22.77], [0.02, 5.86, 22.77], [3.71, 2.53, 22.96], [-0.12, 7.71, 23.18], [1.83, 5.91, 23.33], [5.98, 3.38, 23.94], [5.28, 0.79, 24.24], [5.16, 7.16, 24.54], [-0.56, 5.48, 24.54], [1.86, 3.37, 24.65], [4.02, 4.73, 25.61], [7.37, 1.66, 25.8], [1.5, 0.76, 25.83], [3.53, 2.42, 26.59], [6.68, 3.99, 26.2], [3.88, 0.1, 26.05], [2.45, 3.95, 26.36], [5.36, 7.83, 26.32], [1.62, 5.61, 26.08], [3.64, 7.27, 26.81], [-1.98, 6.29, 26.78], [0.8, 3.34, 27.05], [2.88, 4.53, 28.17], [0.03, 0.65, 28.16], [-1.58, 5.61, 48.78], [7.14, 0.83, 48.44], [-1.41, 5.74, 47.15], [4.1, 7.77, 47.08], [5.75, 7.12, 47.05], [5.12, 0.34, 47.02], [3.62, 6.25, 46.23], [-0.21, 6.69, 46.25], [6.02, 5.11, 45.71], [7.16, 0.88, 45.6], [0.11, 1.76, 44.68], [0.1, 7.61, 44.7], [1.8, 7.1, 44.67], [1.16, 0.31, 44.68], [-0.36, 6.17, 43.72], [4.1, 6.61, 43.73], [7.64, 1.16, 43.15], [5.96, 4.66, 43.2], [-1.14, 5.57, 42.2], [4.4, 7.53, 42.2], [-2.21, 7.0, 42.2], [5.46, 0.23, 42.2], [3.92, 6.1, 41.21], [0.05, 6.49, 41.21], [6.37, 4.97, 40.7], [7.47, 0.66, 40.7], [0.36, 1.58, 39.71], [0.36, 7.45, 39.71], [2.06, 6.92, 39.7], [1.42, 0.15, 39.71], [-0.12, 6.02, 38.72], [4.32, 6.41, 38.72], [7.87, 0.97, 38.21], [6.2, 4.49, 38.21], [-0.91, 5.41, 37.22], [4.62, 7.37, 37.22], [-1.98, 6.84, 37.21], [5.69, 0.07, 37.22], [4.14, 5.94, 36.23], [0.28, 6.33, 36.23], [6.6, 4.8, 35.72], [7.69, 0.5, 35.72], [0.59, 1.42, 34.73], [0.59, 7.29, 34.73], [2.29, 6.76, 34.72], [-1.12, 7.82, 34.73], [5.66, 1.93, 33.74], [4.56, 6.27, 33.76], [-0.2, 0.8, 33.22], [6.42, 4.3, 33.19], [-0.67, 5.23, 32.24], [4.87, 7.2, 32.23], [-1.73, 6.65, 32.25], [3.16, 7.72, 32.25], [4.38, 5.73, 31.34], [6.1, 2.16, 31.24], [-1.41, 4.65, 30.66], [7.96, 0.3, 30.72], [0.93, 1.21, 29.76], [6.38, 3.19, 29.84], [2.52, 6.52, 29.77], [-0.9, 7.51, 29.89], [4.9, 5.88, 28.87], [6.25, 2.88, 28.18], [3.95, 1.7, 48.78], [1.61, 4.75, 48.44], [4.12, 1.83, 47.15], [1.33, 3.86, 47.08], [2.99, 3.21, 47.05], [-0.41, 4.26, 47.02], [0.85, 2.34, 46.23], [5.33, 2.78, 46.25], [3.25, 1.2, 45.71], [1.62, 4.79, 45.6], [2.88, 5.67, 44.68], [5.63, 3.69, 44.7], [-0.97, 3.18, 44.67], [3.93, 4.22, 44.68], [5.17, 2.26, 43.72], [1.33, 2.69, 43.73], [2.11, 5.08, 43.15], [3.19, 0.74, 43.2], [4.39, 1.66, 42.2], [1.63, 3.62, 42.2], [3.33, 3.08, 42.2], [-0.07, 4.15, 42.2], [1.15, 2.19, 41.21], [5.59, 2.58, 41.21], [3.6, 1.05, 40.7], [1.93, 4.57, 40.7], [3.12, 5.49, 39.71], [5.89, 3.53, 39.71], [-0.71, 3.0, 39.7], [4.19, 4.07, 39.71], [5.41, 2.11, 38.72], [1.55, 2.5, 38.72], [2.33, 4.89, 38.21], [3.43, 0.58, 38.21], [4.62, 1.5, 37.22], [1.86, 3.45, 37.22], [3.56, 2.92, 37.21], [0.15, 3.98, 37.22], [1.38, 2.03, 36.23], [5.82, 2.42, 36.23], [3.83, 0.89, 35.72], [2.16, 4.41, 35.72], [3.35, 5.33, 34.73], [6.12, 3.37, 34.73], [-0.48, 2.84, 34.72], [4.42, 3.9, 34.73], [0.12, 5.85, 33.73], [1.79, 2.35, 33.75], [2.57, 4.71, 33.22], [3.66, 0.38, 33.2], [4.87, 1.31, 32.25], [2.11, 3.27, 32.22], [3.81, 2.74, 32.26], [0.4, 3.81, 32.24], [1.61, 1.81, 31.33], [0.55, 6.07, 31.21], [4.12, 0.75, 30.68], [2.42, 4.2, 30.71], [3.69, 5.14, 29.78], [0.84, 7.14, 29.83], [-0.22, 2.62, 29.79], [4.66, 3.62, 29.9], [2.17, 1.91, 28.84], [0.75, 7.01, 28.16]], "largest_force_eV_per_A": 0.142}, "notes_on_the_results": {"warnings": ["AgSbF₆'s bare levels, and so the dipole, are those of its partly filled plane, and may be far from a real surface's. So may the line-up, where the crystals hardly bond.", "AlF₃'s bare levels, and so the dipole, are those of its partly filled plane, and may be far from a real surface's. So may the line-up, where the crystals hardly bond.", "The joined cell has rearranged, moving an atom of F in AlF₃ by 1.3 Å, and another search could end elsewhere.", "Alone, the slab of AlF₃ has rearranged, moving an atom of F by 2.1 Å. Its bare levels are that slab's, and the work is measured against it.", "AgSbF₆ relaxed to a volume 6% under that of the measured structure from which it started."]}, "run_times": ["structure search with the learned potential PET-MAD and D3 (224 atoms): 1,361 s on 16 vCPUs (AMD EPYC).", "r²SCAN+rVV10 potentials and edges of a bulk crystal in our DFT code, 2 runs (8 to 32 atoms): 9 s each on 16 vCPUs (AMD EPYC).", "HSE06 band edges of a bulk crystal in our DFT code (32 atoms): 10 s on 60 vCPUs (AMD EPYC).", "HSE06 band edges of a bulk crystal in our DFT code (8 atoms): 10 s on 16 vCPUs (Intel Xeon).", "r²SCAN+rVV10 relaxation of a slab in our DFT code, 7 runs (96 to 224 atoms): 73 to 636 s each on 16 vCPUs (AMD EPYC).", "r²SCAN+rVV10 single point of a slab in our DFT code, 7 runs (96 to 224 atoms): 98 to 444 s each on 16 vCPUs (AMD EPYC, Intel Xeon)."]}